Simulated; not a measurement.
{"formula": "InGeS3", "space_group": "C2/m", "property": "dielectric response", "method": {"name": "r²SCAN perturbation theory for the field, and r²SCAN+rVV10 finite displacements for the vibrations, at 0 K", "program": "dft", "known_error": "In our tests against measurements, in r²SCAN, electronic permittivities of main-group and closed-shell compounds were typically 4% too high (65 crystals), and static ones under 20 were 4% off (85, mostly measured at room temperature)."}, "notes": ["In our tests on crystals that have gaps under 1.5 eV and no Pb or Bi, the electronic permittivity was up to 40% off.", "The indices and the reflectance, at normal incidence, hold well below the gap and above the vibrations, and the polarisability is by Clausius and Mossotti's relation. A single permittivity is a mean over directions, and the single index and the reflectance follow from the mean electronic permittivity. The principal indices are listed lowest first, and the birefringence is their spread.", "Tensors have x along a and y in the plane of a and b, and a Born tensor is that of the atom at its site's listed position, with a row for each direction of the field. An element's sites are numbered in the structure's order.", "The listed frequencies are harmonic, at Γ and transverse, with each degenerate set given once. Stability away from Γ wasn't calculated."], "caution": "Some of these results are doubtful; see the notes after them.", "values": {"static_permittivity": 12.7, "electronic_permittivity": 7.03, "ionic_permittivity": 5.7, "refractive_index": 2.65, "principal_refractive_indices": [2.497, 2.722, 2.726], "birefringence": 0.229, "reflectance_below_the_gap": 0.204, "electronic_polarisability_Å3_per_formula_unit": 18.0, "static_permittivity_tensor": [[14.7, 0, 0.28], [0, 15.1, 0], [0.28, 0, 8.47]], "electronic_permittivity_tensor": [[7.37, 0, 0.26], [0, 7.41, 0], [0.26, 0, 6.3]], "born_charges_e": [{"site": "In", "mean": 2.98, "tensor": [[3.39, 0, 0.8], [0, 3.31, 0], [0.17, 0, 2.23]]}, {"site": "Ge", "mean": 2.78, "tensor": [[2.29, 0, -0.45], [0, 3.32, 0], [0.32, 0, 2.75]]}, {"site": "S1", "mean": -1.54, "tensor": [[-0.69, 0, -0.11], [0, -2.85, 0], [-0.15, 0, -1.09]]}, {"site": "S2", "mean": -2.27, "tensor": [[-3.06, 0, 0.14], [0, -1.71, 0], [0.23, 0, -2.04]]}, {"site": "S3", "mean": -1.95, "tensor": [[-1.93, 0, -0.38], [0, -2.07, 0], [-0.57, 0, -1.85]]}], "infrared_active_frequencies_cm-1": [73, 74, 108, 147, 149, 211, 241, 262, 320, 341, 358, 396], "permittivity_that_each_adds": [1.23, 0.54, 0.35, 0.72, 0.02, 0.79, 0.25, 0.72, 0.5, 0.18, 0.23, 0.16], "other_optical_frequencies_cm-1": [37, 57, 77, 98, 113, 147, 163, 188, 210, 250, 279, 326, 354, 386, 424], "highest_polar_longitudinal_frequency_cm-1": 414}, "structure": {"cell": {"a": 12.357, "b": 3.628, "c": 10.1, "beta": 90.83}, "sites": [["In", "4i", 0.0955, 0, 0.4294], ["Ge", "4i", 0.3999, 0, 0.201], ["S", "4i", 0.1456, 0, 0.9227], ["S", "4i", 0.3097, 0, 0.3903], ["S", "4i", 0.4227, 0, 0.7581]], "relaxed_in": "r²SCAN+rVV10", "starting_structure": "a calculated one from the Alexandria database"}, "ground_state": {"method": "r²SCAN+rVV10", "program": "dft", "energy_above_hull_meV_per_atom": 87, "magnetic_order": "none"}, "notes_on_the_results": {"notes": ["Light that passes straight through the layers has indices of 2.713 and 2.722, which differ by 0.009. The least direct gap is only 1.21 eV in r²SCAN+rVV10, whose gaps are usually too narrow, so the electronic permittivity and the figures that grow with it may be too large. In our tests r²SCAN's ε∞ was 7% above measurement in GaAs, but 29% in Cu₂O, whose band edge has d states.", "For a field straight across the layers the static permittivity is 8.47. Of the 5.70 that the ions add to the mean permittivity, 1.23 comes from the vibration at 73 cm⁻¹ (kinetic energy 51% S and 40% In), 0.79 from that at 211 cm⁻¹ (86% S and 11% In) and 0.72 from that at 147 cm⁻¹ (91% S). The polar vibrations' mean frequency, weighted by what each adds and taken over inverse squares, is 114 cm⁻¹.", "The lowest optical vibration's kinetic energy is 80% In and 14% S, and the highest one's 68% S and 31% Ge.", "The structure's symmetry forbids piezoelectricity.", "The remaining notes are on the crystal's structure and ground state.", "The crystal lies 87 meV per atom above another structure of this formula, one from our own calculations in space group R-3.", "At its size, the gap in r²SCAN+rVV10 is typically 20 to 40% too narrow, by our tests, and can be under half the real one."]}, "run_times": {"this_property": ["r²SCAN+rVV10 finite-difference Γ-point phonons with their ground state (10 atoms, 108 k-points): 68 s on 16 vCPUs (AMD EPYC).", "r²SCAN DFPT permittivity and Born charges with their ground state (10 atoms, 108 k-points, further k-points of its own for the field's response): 34 s on 16 vCPUs (AMD EPYC).", "Together these used 27 vCPU-minutes."]}}